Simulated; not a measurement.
{"formula": "In4Sb3Se", "space_group": "I-42m", "property": "surface energy and work function", "of": {"face": "(1 0 1)", "termination": "half a plane of Se, with In at 0.71 Å beneath it as cut"}, "method": {"name": "r²SCAN+rVV10 on a slab", "program": "dft", "known_error": "In our r²SCAN tests, work functions were 0.2 eV too low on average and up to 0.7 (37 faces of 16 crystals), and five elements' mean surface energies within 21% of measurement; compounds' are untested."}, "notes": ["The surface stress is rough: in our test on one face of a metal, it went from 0.8 to 1.9 N/m with the mesh and the thickness.", "The cut leaves half of one plane on each side, and a face that ends in a whole plane can have very different values.", "The cut breaks 4.2 In–Sb (2.84 Å) and 4.2 In–Se (2.77 Å) bonds per nm², for the two new faces together.", "The slab is bare and stoichiometric. A learned potential (PET-OMat) chose its cut and starting positions, from which r²SCAN+rVV10 relaxed it. A reconstruction may have been missed, and no other thickness was tried.", "The values leave out spin–orbit coupling."], "caution": "Some of these results are doubtful; see the notes after them.", "structure": {"cell": {"a": 6.535, "c": 12.913}, "sites": [["In", "8i", 0.2453, 0.2453, 0.3772], ["Sb", "2a", 0, 0, 0], ["Sb", "4d", 0, 0.5, 0.25], ["Se", "2b", 0, 0, 0.5]], "relaxed_in": "r²SCAN+rVV10", "starting_structure": "a calculated one from the Alexandria database", "slab": {"atoms": 48, "thickness_A": 17.5, "surface_cell": {"a": 6.53, "b": 14.47, "gamma": 90.0}}}, "values": {"surface_energy_J_per_m2": 0.39, "work_function_eV": 4.27, "tensile_surface_stress_averaged_over_directions_N_per_m": 1.3, "outer_atoms_move_out_from_slab_middle_A": {"Se": -0.38}}, "ground_state": {"method": "r²SCAN+rVV10", "program": "dft", "energy_above_hull_meV_per_atom": 103, "magnetic_order": "none"}, "notes_on_the_results": {"notes": ["Relaxing forms new In–In bonds of 2.99 Å.", "It moves In atoms by up to 1.4 Å, so the values are of a face that has rearranged, and may no longer end as it was cut.", "The atoms of so soft a crystal can stay where the learned potential left them, with forces under the limit, so the outer atoms' moves are unsure.", "Another cut of this face gives 0.4 J/m², as the mean of its two sides."]}, "run_times": {"this_property": ["The learned potential PET-OMat, first guess at the structure, which DFT may not use (8 atoms): 10 s on 4 vCPUs (AMD EPYC).", "The learned potential PET-OMat, screening and relaxations of candidate slabs, 4 runs (at most 112 atoms): from 35 s (1 face) to 3.5 min (13 faces) on 16 vCPUs, summing to 6.5 min.", "r²SCAN+rVV10 relaxation in a fixed cell, 6 runs (cell with vacuum): from 42 s (16 atoms, 36 k-points, 6 steps) to 3.4 min (32 atoms, 18 k-points, 20 steps) on 16 vCPUs (AMD EPYC), summing to 10 min.", "r²SCAN+rVV10 single point, 8 runs: from 29 s (8 atoms, 891 k-points) to 2.0 min (48 atoms, 36 k-points, cell with vacuum) on 16 vCPUs, summing to 8.7 min.", "r²SCAN+rVV10 single point, 3 runs: from 32 s (8 atoms, 735 k-points) to 66 s (16 atoms, 432 k-points) on 16 vCPUs (AMD EPYC), summing to 2.3 min.", "r²SCAN+rVV10 single point with band energies (16 atoms, 81 k-points, bands at 20 k-points, cell with vacuum): 51 s on 16 vCPUs (AMD EPYC).", "Together these used 7.5 vCPU-hours.", "These runs were for 6 cuts of its faces together."]}}